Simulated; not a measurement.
{"material": "amorphous Mg₀.₇La₀.₃O₁.₁₅ on 4H-SiC", "family": "amorphous insulators on GaN and silicon carbide", "design": {"channel": "4H-SiC", "host": "Mg", "guest": "La", "share": 0.3, "nitrogen": 0}, "what": "band alignment of amorphous Mg₀.₇La₀.₃O₁.₁₅ on 4H-SiC(0001)", "method": "The line-up is the mean of 10 stacks in r²SCAN, and the insulator's edges are the median of 6 vibrating cells in dielectric-dependent PBE0. All were quenched with the learned potential PET-MAD. The channel's edges are HSE06's, with spin–orbit coupling. The code is our DFT code, but for the channel's lattice and spin–orbit shift and the permittivity, which are VASP's. The interfaces are abrupt, with no interlayer. A stack has a gap if r²SCAN gives it over 0.3 eV at its one k-point. The others are averaged in, and the barriers are unsound if they are the majority. The optical permittivity is from r²SCAN in VASP.", "check_against_measurements": {"summary": "Barriers for holes were compared with 18 photoemission values from three groups, mostly of simple oxides on GaN. A change of insulator within one group's values was 0.63 eV off, against 1.03 eV for predicting no change, but among the metal oxides alone it was hardly better than predicting no change. Barriers for electrons failed the same check (1.6 eV off, no better than no change), and oxynitrides, the interface's own dipole and the other properties are unchecked.", "properties": {"barrier for holes": {"bar": "missed, with an error in a change of 0.63 eV, where 0.5 was allowed and predicting no change gives 1.03", "least_change_taken_as_resolved": "0.65 eV"}}, "failed": {"barrier for electrons": "an error in a change of 1.63 eV, against a bar of 0.50 and 1.60 for predicting no change"}}, "known_limit": "Against 12 measured cases on GaN and SiC, ten of this method's conduction edges were within about 0.8 eV, as often high as low. MgO's was about 3 eV too low, and that of an oxide of Al and Ti 1.5 eV too high. So a change in the barrier for electrons between insulators was no better than predicting none.", "caveats": ["By our own rule, a cell is partly crystallised if its cations' strongest Bragg peak is over half a perfect crystal's. Glassy ones have 0.15 to 0.4 of it, and some lie between.", "The hybrid's gaps of these glasses can miss those of real films by about 2 eV either way. Silica's is 9.9 eV against a measured 8.9 (Afanas'ev and Stesmans, 2000), and MgO's barriers on GaN are 2.3 eV for holes and 0.1 for electrons, against a measured 1.2 and 2.8 (Supardan and colleagues, 2019)."], "why_null": "On GaN, this method put the conduction edge about 3 eV too low for MgO, and 1.5 eV too high for an oxide of Al and Ti, so it gives no barrier for electrons for insulators like those.", "percent_of_stacks_with_a_gap": 100.0, "channel_gap_ev": 3.137, "values": {"electron_barrier_ev": null, "hole_barrier_ev": 2.46, "insulator_gap_ev": 5.375, "density_g_cm3": 4.277, "optical_permittivity": 3.38}, "standard_errors_of_sampling": {"electron_barrier_ev": null, "hole_barrier_ev": 0.093, "insulator_gap_ev": 0.082, "density_g_cm3": 0.013, "optical_permittivity": 0.01}, "partly_crystallised_but_counted_with_the_rest": {"stacks": "0 of 10", "cells_of_the_glass": "0 of 6"}, "definitions": "The barrier for holes is the channel's valence edge less the insulator's, and that for electrons is the insulator's conduction edge less the channel's. By our own rule, the glass's valence edge passes over one filled level for every 20 anions, which in oxides usually puts it 0.2 to 0.7 eV under the highest, and with nitrogen can put it further. Its conduction edge passes over up to as many empty levels that are spread over fewer than ten atoms.", "run_times": ["r²SCAN and HSE06 on the channel's crystal in our DFT code (8 atoms): 8 s on 16 vCPUs (Intel Xeon).", "melt, quench and vibrations of the glass with PET-MAD, 6 runs (114 atoms): 1,351 to 1,488 s each on 4 vCPUs (Intel Xeon).", "r²SCAN relaxation of the glass in our DFT code, 6 runs (114 atoms): 117 to 315 s each on 16 vCPUs (AMD EPYC, Intel Xeon).", "levels of the glass in our DFT code, once with HSE06 and twice with dielectric-dependent PBE0, 6 runs (114 atoms): 293 to 577 s each on 16 vCPUs (AMD EPYC, Intel Xeon).", "melt and quench of the insulator on the channel with PET-MAD, 10 runs (281 atoms): 624 to 1,552 s each on 16 vCPUs (AMD EPYC, Intel Xeon).", "r²SCAN relaxation of the stack in our DFT code, 10 runs (377 atoms): 259 to 656 s each on 16 vCPUs (Intel Xeon)."]}